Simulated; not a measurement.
{"formula": "CsMgRuCl6", "space_group": "P312", "property": "Bader charges", "method": {"name": "r²SCAN+rVV10, with Bader's analysis of the density", "program": "our DFT code", "known_error": "In our tests on over 100 crystals, our DFT code's and VASP's mean charges of an element differed by 0.01 e in the median, and by about 0.3 e at most, in perchlorates, where our DFT code's match a calculation with all the electrons."}, "notes": ["A Bader charge is not an oxidation state: in a salt it's usually smaller, and in an alloy it also counts how the atoms share the space.", "Our own script averages the atoms' charges, and gives any maximum of the density on a bond between two like atoms of a non-metal or metalloid to those atoms.", "The remaining notes are on the crystal's structure and ground state.", "Without a U, the gap in r²SCAN+rVV10 of a compound with moments on an open d shell can be several times too narrow.", "r²SCAN+rVV10 can choose the wrong magnetic order, or give one to a crystal that really has none."], "caution": "The crystal's structure or ground state is in some doubt; see the notes after the results.", "structure": {"cell": {"a": 6.266, "c": 7.839}, "sites": [["Cs", "1a", 0, 0, 0], ["Mg", "1d", "1/3", "2/3", 0.5], ["Ru", "1f", "2/3", "1/3", 0.5], ["Cl", "6l", 0.3713, 0.0142, 0.3239]], "relaxed_in": "r²SCAN+rVV10", "starting_structure": "a calculated one from the Alexandria database"}, "values": {"mean_charges_e": {"Cs": 0.9, "Mg": 1.73, "Ru": 1.23, "Cl": -0.64}, "mean_basin_volumes_Å3": {"Cs": 38.5, "Mg": 5.4, "Ru": 13.4, "Cl": 30.2}}, "ground_state": {"method": "r²SCAN+rVV10", "program": "our DFT code", "energy_above_hull_meV_per_atom": 52, "magnetic_order": "antiferromagnetic", "kind_of_order_is_decided_in_this_method": false}, "notes_on_the_results": {"notes": ["The basins leave out 10% of the cell, where the density is under 0.001 electrons per bohr³.", "The remaining notes are on the crystal's structure and ground state.", "The magnetic order is undecided, since the lowest states are too close to rank with confidence.", "In its magnetic order, a distortion strains the crystal by up to 0.3% and shifts atoms by up to 0.03 Å, which is averaged out in the structure that is given.", "The ground state leaves out spin–orbit coupling, which is strong on Ru, and can change or remove the moments, and with them the order and any gap."]}, "run_times": {"this_property": ["Our DFT code, r²SCAN+rVV10 single point with Bader charges (36 atoms, 48 k-points, spin-polarised): 5.5 min on 16 vCPUs (Intel Xeon)."]}}